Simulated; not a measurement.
{"formula": "Mg2Ni4Si3", "space_group": "Cmce", "property": "band gap", "method": {"name": "HSE06, without phonons or spin–orbit coupling", "program": "dft", "known_error": "In our tests HSE06 closed several narrow gaps, of up to 0.3 eV, and an optical one of 0.75 eV. A zero can also be false where the real crystal has a lower symmetry."}, "values": {"band_gap_eV": 0.0}, "structure": {"cell": {"a": 5.016, "b": 13.758, "c": 6.673}, "sites": [["Mg", "8f", 0, 0.0951, 0.398], ["Ni", "8e", 0.25, 0.4295, 0.25], ["Ni", "8f", 0, 0.176, 0.0154], ["Si", "4a", 0, 0, 0], ["Si", "8e", 0.25, 0.2624, 0.25]], "relaxed_in": "r²SCAN", "starting_structure": "a calculated one from the Alexandria database"}, "ground_state": {"method": "r²SCAN", "program": "dft", "energy_above_hull_meV_per_atom": 24, "band_gap_eV": 0.0, "magnetic_order": "none"}, "run_times": {"this_property": ["HSE06 single point with band energies (18 atoms, 72 k-points, bands at 13 k-points): 41 s on 16 vCPUs (AMD EPYC)."]}}